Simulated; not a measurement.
{"series": "W adatoms on metals' fcc (110) faces", "what_changes": "the substrate's metal", "about": "These values are gathered from the members' own records, and the series may have further members that aren't given here. A pair of members is compared in the methods that have both. The methods disagree on it if two put it in opposite orders, each by more than any stated margin, and it's otherwise too close to tell if one is within that margin. Signs are counted likewise. A percentage is null where the mean size is within the margin. Agreement between methods doesn't show that they're right.", "quantities": [{"quantity": "barrier for hopping, in any other direction, in eV", "methods_and_checks": ["Plane-wave PAW in the DFT code. Sites and paths were searched on a learned potential that was corrected to each member's first method, and were converged in every semilocal one, while any hybrid's values are single points. A barrier for hopping is the highest saddle on the lowest route that was found from the adatom's lowest site to a copy of it, less that site's energy. On flat faces, mostly of metals, r²SCAN+rVV10's barriers have a median error of 26% against 87 measurements, which misses our mark of 20%."], "members": [{"member": "Cu(110)", "note": "Its own record lists a doubt, and the adatom is only metastable on the surface. A rearranged structure has an adsorption energy of -4.91 eV in r²SCAN+rVV10.", "r²SCAN+rVV10": 1.729, "PBEsol": 2.198, "RPBE": 1.617}, {"member": "Rh(110)", "note": "Its own record lists a doubt, and the adatom is only metastable on the surface. A rearranged structure has an adsorption energy of -9.20 eV in PBEsol.", "PBEsol": 2.413, "r²SCAN+rVV10": 2.231, "RPBE": 2.105}, {"member": "Ag(110)", "note": "Its own record lists a doubt, and the adatom is only metastable on the surface. A rearranged structure has an adsorption energy of -3.73 eV in r²SCAN+rVV10.", "r²SCAN+rVV10": 1.319, "PBEsol": 1.613, "RPBE": 1.148}, {"member": "Ir(110)", "note": "Its own record lists a doubt.", "PBEsol": 2.197, "r²SCAN+rVV10": 2.034, "RPBE": 1.842}], "agreement": {"margin": 0.02, "all methods": {"on_each_member's_sign": {"agree": 4, "disagree": 0}, "on_each_pair's_order": {"agree": 5, "disagree": 0, "too_close_to_tell": 1}}, "PBEsol against r²SCAN+rVV10": {"on_each_member's_sign": {"agree": 4, "disagree": 0}, "on_each_pair's_order": {"agree": 5, "disagree": 0, "too_close_to_tell": 1}, "mean_difference": 0.277, "mean_absolute_difference_as_percent_of_the_mean_size": 15.2, "mean_absolute_difference_in_changes_between_members_as_percent_of_their_mean_size": 33.9}, "RPBE against r²SCAN+rVV10": {"on_each_member's_sign": {"agree": 4, "disagree": 0}, "on_each_pair's_order": {"agree": 6, "disagree": 0}, "mean_difference": -0.15, "mean_absolute_difference_as_percent_of_the_mean_size": 8.2, "mean_absolute_difference_in_changes_between_members_as_percent_of_their_mean_size": 9.4}}}, {"quantity": "barrier for exchange with a surface atom, in eV", "methods_and_checks": ["Plane-wave PAW in the DFT code. Sites and paths were searched on a learned potential that was corrected to each member's first method, and were converged in every semilocal one, while any hybrid's values are single points. In an exchange the adatom takes a surface atom's place, and that atom becomes the adatom. On flat faces, mostly of metals, r²SCAN+rVV10's barriers have a median error of 26% against 87 measurements, which misses our mark of 20%."], "members": [{"member": "Cu(110)", "note": "Its own record lists a doubt, and the adatom is only metastable on the surface. A rearranged structure has an adsorption energy of -4.91 eV in r²SCAN+rVV10.", "r²SCAN+rVV10": 0.103, "PBEsol": 0.106, "RPBE": 0.065}, {"member": "Rh(110)", "note": "Its own record lists a doubt, and the adatom is only metastable on the surface. A rearranged structure has an adsorption energy of -9.20 eV in PBEsol.", "PBEsol": 0.453, "r²SCAN+rVV10": 0.382, "RPBE": 0.401}, {"member": "Ag(110)", "note": "Its own record lists a doubt, and the adatom is only metastable on the surface. A rearranged structure has an adsorption energy of -3.73 eV in r²SCAN+rVV10.", "r²SCAN+rVV10": 0.116, "PBEsol": 0.096, "RPBE": 0.057}, {"member": "Ir(110)", "note": "Its own record lists a doubt.", "PBEsol": 0.894, "r²SCAN+rVV10": 0.85, "RPBE": 0.779}], "agreement": {"margin": 0.02, "all methods": {"on_each_member's_sign": {"agree": 4, "disagree": 0}, "on_each_pair's_order": {"agree": 5, "disagree": 0, "too_close_to_tell": 1}}, "PBEsol against r²SCAN+rVV10": {"on_each_member's_sign": {"agree": 4, "disagree": 0}, "on_each_pair's_order": {"agree": 5, "disagree": 0, "too_close_to_tell": 1}, "mean_difference": 0.0245, "mean_absolute_difference_as_percent_of_the_mean_size": 9.5, "mean_absolute_difference_in_changes_between_members_as_percent_of_their_mean_size": 12.5}, "RPBE against r²SCAN+rVV10": {"on_each_member's_sign": {"agree": 4, "disagree": 0}, "on_each_pair's_order": {"agree": 5, "disagree": 0, "too_close_to_tell": 1}, "mean_difference": -0.0372, "mean_absolute_difference_as_percent_of_the_mean_size": 12.9, "mean_absolute_difference_in_changes_between_members_as_percent_of_their_mean_size": 11.6}}}, {"quantity": "adsorption energy, in eV", "methods_and_checks": ["Plane-wave PAW in the DFT code. Sites and paths were searched on a learned potential that was corrected to each member's first method, and were converged in every semilocal one, while any hybrid's values are single points. An adsorption energy is from the clean slab and the free atom, and is negative where the atom binds. Against 26 measured adsorption energies of metal atoms, nearly all on metals, r²SCAN+rVV10's median error is 26% (0.53 eV; always guessing the measured median gives 15%), and it binds too strongly in 21. That misses our mark of 10%."], "members": [{"member": "Cu(110)", "note": "Its own record lists a doubt, and the adatom is only metastable on the surface. A rearranged structure has an adsorption energy of -4.91 eV in r²SCAN+rVV10.", "r²SCAN+rVV10": -4.053, "PBEsol": -4.842, "RPBE": -3.504}, {"member": "Rh(110)", "note": "Its own record lists a doubt, and the adatom is only metastable on the surface. A rearranged structure has an adsorption energy of -9.20 eV in PBEsol.", "PBEsol": -8.263, "r²SCAN+rVV10": -7.265, "RPBE": -6.751}, {"member": "Ag(110)", "note": "Its own record lists a doubt, and the adatom is only metastable on the surface. A rearranged structure has an adsorption energy of -3.73 eV in r²SCAN+rVV10.", "r²SCAN+rVV10": -3.106, "PBEsol": -3.649, "RPBE": -2.522}, {"member": "Ir(110)", "note": "Its own record lists a doubt.", "PBEsol": -8.648, "r²SCAN+rVV10": -7.832, "RPBE": -7.126}], "agreement": {"margin": 0.02, "all methods": {"on_each_member's_sign": {"agree": 4, "disagree": 0}, "on_each_pair's_order": {"agree": 6, "disagree": 0}}, "PBEsol against r²SCAN+rVV10": {"on_each_member's_sign": {"agree": 4, "disagree": 0}, "on_each_pair's_order": {"agree": 6, "disagree": 0}, "mean_difference": -0.786, "mean_absolute_difference_as_percent_of_the_mean_size": 14.1, "mean_absolute_difference_in_changes_between_members_as_percent_of_their_mean_size": 8.0}, "RPBE against r²SCAN+rVV10": {"on_each_member's_sign": {"agree": 4, "disagree": 0}, "on_each_pair's_order": {"agree": 6, "disagree": 0}, "mean_difference": 0.588, "mean_absolute_difference_as_percent_of_the_mean_size": 10.6, "mean_absolute_difference_in_changes_between_members_as_percent_of_their_mean_size": 3.5}}}]}